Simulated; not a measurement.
{"formula": "La2ScRh4P3", "space_group": "P-4m2", "property": "plasma frequency and Fermi velocity", "method": {"name": "r²SCAN", "program": "The DFT code and BoltzTraP2 26.3.1", "known_error": "In our tests on 28 metals, its plasma frequencies missed the measured ones by 13% in the median and were mostly too high, most of all in the magnets Fe and FeSn, at 1.7 and 2.6 times the measured."}, "notes": ["BoltzTraP2 interpolated the bands from 288 irreducible k-points. The sums over the Fermi surface are at 300 K, without spin–orbit coupling. The plasma frequency is Drude's, unscreened. All electrons are taken to have one mean free path λ, which isn't calculated. Correlations that make electrons heavier are left out."], "values": {"plasma_frequency_eV": 2.09, "rms_fermi_velocity_1e5_m_per_s": 2.18, "resistivity_times_mean_free_path_1e-16_ohm_m2": 27.1, "lowest_plasma_frequency_eV": 1.53, "highest_plasma_frequency_eV": 2.32, "resistivity_times_mean_free_path_along_best_axis_1e-16_ohm_m2": 22.3, "resistivity_times_mean_free_path_along_worst_axis_1e-16_ohm_m2": 47.4}, "structure": {"cell": {"a": 4.037, "c": 10.85}, "sites": [["La", "2g", 0, 0.5, 0.2648], ["Sc", "1a", 0, 0, 0], ["Rh", "1c", 0.5, 0.5, 0.5], ["Rh", "1d", 0, 0, 0.5], ["Rh", "2g", 0, 0.5, 0.848], ["P", "1b", 0.5, 0.5, 0], ["P", "2g", 0, 0.5, 0.6265]], "relaxed_in": "r²SCAN", "starting_structure": "a calculated one from the Alexandria database"}, "ground_state": {"method": "r²SCAN", "program": "dft", "energy_above_hull_meV_per_atom": 88, "magnetic_order": "none"}, "notes_on_the_results": {"notes": ["The plasma frequency is 2.32 eV in the ab plane and 1.53 along c, with a root mean square of 2.09. On their own k-mesh, these sums have 0.63 states per eV and atom at the Fermi level.", "The resistivity times λ is 22.3 × 10⁻¹⁶ Ω m² in the ab plane and 47.4 along c, with a harmonic mean of 27.1."]}, "run_times": {"this_property": ["r²SCAN single point with band energies (10 atoms, 256 k-points, bands at 50 k-points): 32 s on 4 vCPUs (Intel Xeon).", "r²SCAN single point with band energies, 4 runs (10 atoms, 256 k-points): from 20 s (bands at 288 k-points) to 41 s (bands at 320 k-points) on 16 vCPUs (Intel Xeon), summing to 1.9 min.", "BoltzTraP2, band interpolation and Boltzmann transport, 3 runs (10 atoms, 7 bands): from 4 s (50 irreducible k-points) to 4 s (288 irreducible k-points) on 4 vCPUs (AMD EPYC), summing to 12 s.", "Together these used 34 vCPU-minutes."]}}